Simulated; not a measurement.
{"formula": "Zn3Al2", "space_group": "R-3m", "property": "electric field gradients and quadrupole couplings", "method": {"name": "r²SCAN", "program": "dft", "known_error": "In our tests on 74 crystals, 83 quadrupole couplings of various elements lay typically 10% from the measured ones, and within 25% four times in five, though small ones can be far off."}, "notes": ["The gradients are for atoms at rest. Vzz is the tensor's principal value of largest size. A coupling is the size of eQVzz/h, for the isotope's tabulated quadrupole moment Q (Stone, IAEA, INDC(NDS)-0833, 2021). A site's number counts its element's sites in the structure's order."], "caution": "Some of these results are doubtful; see the notes after them.", "structure": {"cell": {"a": 2.776, "c": 33.824}, "sites": [["Zn", "3a", 0, 0, 0], ["Zn", "6c", 0, 0, 0.3981], ["Al", "6c", 0, 0, 0.2013]], "relaxed_in": "r²SCAN", "starting_structure": "a calculated one from the Alexandria database"}, "values": {"sites": {"Zn1": {"Vzz_1e21_V_per_m2": -0.74, "asymmetry": 0.0, "isotope": "67Zn", "quadrupole_coupling_size_MHz": 2.19, "highest_NQR_line_MHz": 0.658}, "Zn2": {"Vzz_1e21_V_per_m2": -1.13, "asymmetry": 0.0, "isotope": "67Zn", "quadrupole_coupling_size_MHz": 3.33, "highest_NQR_line_MHz": 0.998}, "Al": {"Vzz_1e21_V_per_m2": 0.65, "asymmetry": 0.0, "Vzz_axis": "along c", "isotope": "27Al", "quadrupole_coupling_size_MHz": 2.29, "highest_NQR_line_MHz": 0.687}}}, "ground_state": {"method": "r²SCAN", "program": "dft", "energy_above_hull_meV_per_atom": 26, "magnetic_order": "none"}, "notes_on_the_results": {"notes": ["By Löwdin's projections, Al's p orbital along the axis of Vzz holds 0.90 electrons, and the two across it 0.74 each on average. These counts move charge from anions to cations, so they compare only between sites with like neighbours, and to about 0.03 electron. In our tests an imbalance of under 0.2 electron followed the gradient poorly.", "At Zn1 and Zn2, a coarser mesh of k-points may change the gradient by up to a quarter, or by 0.04 × 10²¹ V/m² where it is small."]}, "run_times": {"this_property": ["r²SCAN single point with electric field gradients (5 atoms, 5,400 k-points): 8 s on 16 vCPUs (AMD EPYC).", "r²SCAN single point with electric field gradients (5 atoms, 2,738 k-points): 21 s on 4 vCPUs (AMD EPYC).", "r²SCAN single point (5 atoms, 1,568 k-points): 12 s on 4 vCPUs (AMD EPYC).", "Together these used 4.3 vCPU-minutes."]}}